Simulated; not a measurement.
{"formula": "C9H9Cl2N3O3S", "space_group": "P-1", "property": "electric field gradients and quadrupole couplings", "method": {"name": "r²SCAN+rVV10", "program": "dft", "known_error": "In our tests on 74 crystals, 83 quadrupole couplings of various elements lay typically 10% from the measured ones, and within 25% four times in five, though small ones can be far off."}, "notes": ["The gradients are for atoms at rest. Vzz is the tensor's principal value of largest size. A coupling is the size of eQVzz/h, for the isotope's tabulated quadrupole moment Q (Stone, IAEA, INDC(NDS)-0833, 2021). A site's number counts its element's sites in the structure's order.", "Our tests had no ²H, and no ¹⁴N in a molecule. Where water or a CH₃, NH₃ or NH₄ group turns, a measured coupling is an average, and can be far smaller.", "The remaining notes are on the crystal's structure and ground state.", "In a crystal of molecules, the gap in r²SCAN+rVV10 was typically 35 to 45% narrower than by G₀W₀ in our tests."], "caution": "Some of these results are doubtful; see the notes after them.", "values": {"sites": {"C1": {"Vzz_1e21_V_per_m2": 2.7, "asymmetry": 0.1}, "C2": {"Vzz_1e21_V_per_m2": -2.99, "asymmetry": 0.93}, "C3": {"Vzz_1e21_V_per_m2": -2.84, "asymmetry": 0.22}, "C4": {"Vzz_1e21_V_per_m2": -3.02, "asymmetry": 0.5}, "C5": {"Vzz_1e21_V_per_m2": -2.94, "asymmetry": 0.99}, "C6": {"Vzz_1e21_V_per_m2": 2.5, "asymmetry": 0.36}, "C7": {"Vzz_1e21_V_per_m2": 2.49, "asymmetry": 0.45}, "C8": {"Vzz_1e21_V_per_m2": 2.46, "asymmetry": 0.34}, "C9": {"Vzz_1e21_V_per_m2": 1.41, "asymmetry": 0.8}, "H1": {"Vzz_1e21_V_per_m2": 2.86, "asymmetry": 0.08, "isotope": "2H", "quadrupole_coupling_size_MHz": 0.197, "highest_NQR_line_MHz": 0.152}, "H2": {"Vzz_1e21_V_per_m2": 2.74, "asymmetry": 0.07, "isotope": "2H", "quadrupole_coupling_size_MHz": 0.189, "highest_NQR_line_MHz": 0.145}, "H3": {"Vzz_1e21_V_per_m2": 2.67, "asymmetry": 0.14, "isotope": "2H", "quadrupole_coupling_size_MHz": 0.184, "highest_NQR_line_MHz": 0.145}, "H4": {"Vzz_1e21_V_per_m2": 2.56, "asymmetry": 0.08, "isotope": "2H", "quadrupole_coupling_size_MHz": 0.177, "highest_NQR_line_MHz": 0.136}, "H5": {"Vzz_1e21_V_per_m2": 2.89, "asymmetry": 0.11, "isotope": "2H", "quadrupole_coupling_size_MHz": 0.2, "highest_NQR_line_MHz": 0.155}, "H6": {"Vzz_1e21_V_per_m2": 2.92, "asymmetry": 0.08, "isotope": "2H", "quadrupole_coupling_size_MHz": 0.202, "highest_NQR_line_MHz": 0.155}, "H7": {"Vzz_1e21_V_per_m2": 2.77, "asymmetry": 0.02, "isotope": "2H", "quadrupole_coupling_size_MHz": 0.191, "highest_NQR_line_MHz": 0.144}, "H8": {"Vzz_1e21_V_per_m2": 2.78, "asymmetry": 0.08, "isotope": "2H", "quadrupole_coupling_size_MHz": 0.192, "highest_NQR_line_MHz": 0.148}, "H9": {"Vzz_1e21_V_per_m2": 2.7, "asymmetry": 0.01, "isotope": "2H", "quadrupole_coupling_size_MHz": 0.186, "highest_NQR_line_MHz": 0.14}, "O1": {"Vzz_1e21_V_per_m2": 12.1, "asymmetry": 0.14, "isotope": "17O", "quadrupole_coupling_size_MHz": 7.49, "highest_NQR_line_MHz": 2.24}, "O2": {"Vzz_1e21_V_per_m2": 12.4, "asymmetry": 0.1, "isotope": "17O", "quadrupole_coupling_size_MHz": 7.69, "highest_NQR_line_MHz": 2.3}, "O3": {"Vzz_1e21_V_per_m2": 12.6, "asymmetry": 0.19, "isotope": "17O", "quadrupole_coupling_size_MHz": 7.79, "highest_NQR_line_MHz": 2.32}, "N1": {"Vzz_1e21_V_per_m2": 5.47, "asymmetry": 0.55, "isotope": "14N", "quadrupole_coupling_size_MHz": 2.71, "highest_NQR_line_MHz": 2.4}, "N2": {"Vzz_1e21_V_per_m2": 3.03, "asymmetry": 0.91, "isotope": "14N", "quadrupole_coupling_size_MHz": 1.5, "highest_NQR_line_MHz": 1.46}, "N3": {"Vzz_1e21_V_per_m2": -9.33, "asymmetry": 0.67, "isotope": "14N", "quadrupole_coupling_size_MHz": 4.61, "highest_NQR_line_MHz": 4.23}, "S": {"Vzz_1e21_V_per_m2": 1.0, "asymmetry": 0.98, "isotope": "33S", "quadrupole_coupling_size_MHz": 1.67, "highest_NQR_line_MHz": 0.958}, "Cl1": {"Vzz_1e21_V_per_m2": 36.0, "asymmetry": 0.13, "Vzz_axis": "towards a neighbouring C", "isotope": "35Cl", "quadrupole_coupling_size_MHz": 71.2, "highest_NQR_line_MHz": 35.7}, "Cl2": {"Vzz_1e21_V_per_m2": 35.9, "asymmetry": 0.12, "Vzz_axis": "towards a neighbouring C", "isotope": "35Cl", "quadrupole_coupling_size_MHz": 71.0, "highest_NQR_line_MHz": 35.6}}}, "structure": {"cell": {"a": 5.26, "b": 8.195, "c": 13.822, "alpha": 93.25, "beta": 97.06, "gamma": 91.88}, "sites": [["C", "2i", -0.0013, 0.122, 0.1355], ["C", "2i", 0.0807, 0.7925, 0.154], ["C", "2i", 0.1013, 0.1263, 0.6056], ["C", "2i", 0.1139, 0.6548, 0.4155], ["C", "2i", 0.1394, 0.1595, 0.9024], ["C", "2i", 0.1794, 0.9939, 0.9107], ["C", "2i", 0.2223, 0.0752, 0.1902], ["C", "2i", 0.2618, 0.9091, 0.1991], ["C", "2i", 0.4078, 0.2021, 0.2423], ["H", "2i", 0.036, 0.7493, 0.872], ["H", "2i", 0.1414, -0.0017, 0.6097], ["H", "2i", 0.2268, 0.4958, 0.6135], ["H", "2i", 0.2666, 0.5705, 0.4285], ["H", "2i", 0.3016, 0.8903, 0.432], ["H", "2i", 0.349, 0.9553, 0.9544], ["H", "2i", 0.3913, 0.319, 0.2086], ["H", "2i", 0.4311, 0.8683, 0.2425], ["H", "2i", 0.393, 0.8334, 0.753], ["O", "2i", 0.0759, 0.2625, 0.3675], ["O", "2i", 0.4407, 0.0941, 0.4163], ["O", "2i", 0.4939, 0.6134, 0.5967], ["N", "2i", 0.1323, 0.3827, 0.6081], ["N", "2i", 0.1373, 0.8174, 0.4173], ["N", "2i", 0.2721, 0.2476, 0.6214], ["S", "2i", 0.3496, 0.2389, 0.3674], ["Cl", "2i", 0.1305, 0.588, 0.1699], ["Cl", "2i", 0.3588, 0.3024, 0.9638]], "relaxed_in": "r²SCAN+rVV10", "starting_structure": "a measured one from the Crystallography Open Database"}, "ground_state": {"method": "r²SCAN+rVV10", "program": "dft", "energy_above_hull_meV_per_atom": 284, "magnetic_order": "none"}, "notes_on_the_results": {"notes": ["By Löwdin's projections, Cl1's p orbital along the axis of Vzz holds 1.27 electrons, and the two across it 1.94 each on average; Cl2's p orbital along the axis of Vzz holds 1.26 electrons, and the two across it 1.93 each on average. These counts move charge from anions to cations, so they compare only between sites with like neighbours, and to about 0.03 electron. In our tests such counts followed large changes of a gradient, but not always those of about 10%.", "Where the asymmetry is near 1, Vzz's sign and axis say little.", "The remaining notes are on the crystal's structure and ground state.", "Its volume ends 6% smaller than in the measured structure from which it began. The calculation leaves out thermal and zero-point expansion."]}, "run_times": {"this_property": ["r²SCAN+rVV10 single point with electric field gradients (54 atoms, 72 k-points): 25 s on 16 vCPUs (AMD EPYC).", "r²SCAN+rVV10 single point (54 atoms, 72 k-points): 38 s on 16 vCPUs (AMD EPYC).", "Together these used 17 vCPU-minutes."]}}